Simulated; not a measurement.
{"formula": "SrLu2O4", "space_group": "Cmcm", "property": "barrier to an ion's migration", "of": {"ion": "Sr", "charge": 2, "mechanism": "vacancy", "path": "the easiest"}, "method": {"name": "HSE06 in a supercell, on paths from nudged elastic bands in the learned potential PET-MAD", "program": "The DFT code, with UPET 0.3.1 and ASE 3.30 for the paths", "known_error": "In our tests on 21 barriers of charged defects in insulators, nearly all of them vacancies, HSE06 missed the measured one by 0.16 eV on average and was too low in 17, where r²SCAN missed by 0.13 eV."}, "notes": ["The barrier is the least energy, above the lowest form of one isolated vacancy, at which the hops that were found join into an endless path. The energy to make the vacancy, its binding to other defects, and zero-point motion are left out.", "The supercell has 70 atoms and repeats every 9.9 Å, with the crystal's lattice held. The vacancy is made by removing Sr²⁺, against a uniform background charge, so no polaron goes with it. The lattice is r²SCAN's, and HSE06's own could give another barrier. The potential has no notion of charge, so its own energies may be those of another charge.", "The potential's own figures and the size corrections come from structures that the learned potential PET-MAD relaxed and DFT didn't. The potential was trained on r²SCAN, and has no notion of charge.", "Each energy has its own size correction, for the strain between the defect and its periodic copies, which the potential finds in a cell of 280 atoms. By a sum over point charges, the charge's interaction with its copies makes the barrier too high by about 0.9 eV divided by the static permittivity, which wasn't calculated.", "HSE06 samples the supercell's whole zone with one special k-point.", "Fixed settings of the search for hops, unless a run says otherwise: BFGS relaxes the defect's forms to 0.015 eV/Å or for 150 steps, whichever comes first. Each hop is first relaxed halfway along, in up to 5 of the roomiest ways past the atoms in between. Only hops that may bear on a barrier, and a few more, get a band, by one of those ways. Another way gets one only if its middle lies below that band's top, so a lower way can be missed. A band starts with 5 to 9 images between its ends, and has springs of 1 eV/Å² and the improved tangent. FIRE moves it to 0.3 eV/Å or for 25 steps, and then, with its top image climbing and looser limits for the others, to 0.04 eV/Å or for 80 steps. A band that passes a resting place is split there. A top image that hasn't settled is then moved on its own, by BFGS. A hop is given up if its ends relax to other places, if over 0.12 eV/Å is left on its top image, or if an atom jumps over 2.2 Å between images. In a larger cell BFGS relaxes each form and saddle to 0.01 eV/Å or for 110 steps, with a saddle kept from moving along its unstable mode, or along its band if none is found. It counts as lost there if its fastest atom's distance to one of its 4 nearest neighbours changes by over 0.3 Å. Any band still running 120 minutes into the search is stopped, and so is any relaxation at 180 minutes.", "Fixed settings of the denser bands in PET-MAD: up to 12 hops that still have no saddle, and may decide the easiest path or the barrier that was asked for, get such bands from two starts, and keep the lower. Those have 7 to 35 images between their ends, whatever number the run has set, and springs of 5 eV/Å². FIRE moves them whole for up to 250 steps, and only then do their top images climb, by BFGS. They are given up 220 minutes into the search, and in this potential the search's other two limits on time are 180 minutes longer than usual.", "Fixed settings of DFT's correction of a hop: it takes up to 10 quasi-Newton steps, which start from the potential's force constants and move no atom over 0.2 Å. They end once the next is predicted to change the energy by under 0.02 eV, or 0.06 after the last that is allowed, and that change is added. A saddle whose first forces reach 0.15 eV/Å (rms) is also tested by a step off it, if any step is left. HSE06 takes its own such steps after the semilocal functional's, from that one's geometry and force constants wherever it has settled the cell.", "The remaining notes are on the crystal's structure and ground state.", "The gap in r²SCAN is typically 20 to 30% too narrow, by our tests."], "caution": "Some of these results are doubtful; see the notes after them.", "structure": {"cell": {"a": 3.295, "b": 10.907, "c": 10.968}, "sites": [["Sr", "4c", 0, 0.113, 0.25], ["Lu", "8f", 0, 0.3667, 0.0721], ["O", "4a", 0, 0, 0], ["O", "4c", 0, 0.4487, 0.25], ["O", "8f", 0, 0.2639, 0.6077]], "relaxed_in": "r²SCAN", "starting_structure": "a calculated one from the Materials Project"}, "values": {"barrier_eV": 1.18, "path_crosses_the_crystal": "along a", "hops_calculated_in_DFT": [{"between": "two Sr sites", "length_Å": 3.3, "direction": "along a", "saddle_above_the_lowest_form_eV": 1.18}], "neighbours_of_the_moving_ion": {"at_the_limiting_saddle": "3 O at 2.27 Å and 8 Lu at 3.38 to 3.83 Å", "nearest_other_atom_there": "O at 3.44 Å", "nearest_O_there_had_they_not_moved": "1.72 to 2.11 Å", "nearest_O_when_it_is_on_its_lattice_site": "6 at 2.43 to 2.64 Å"}, "size_correction_in_the_barrier_eV": -0.13, "by_the_learned_potential_alone": {"barrier_eV": 1.26, "energies_along_the_limiting_hop_without_size_correction_eV": [0.0, 0.34, 1.04, 1.39, 1.02, 0.33, 0.0], "limiting_hop_bows_by_Å": 0.0}}, "ground_state": {"method": "r²SCAN", "program": "dft", "energy_above_hull_meV_per_atom": 33, "magnetic_order": "none"}, "notes_on_the_results": {"notes": ["For the vacancy, DFT's energy is that of a structure which the potential relaxed and DFT didn't, since DFT's forces on it were already small.", "For comparison, r²SCAN by the DFT code puts the limiting saddle 1.22 eV above the same form of the vacancy, with the same correction for the cell's size, where HSE06 has 1.18. r²SCAN's forces were already small for the vacancy and the saddle, which it left as the potential had relaxed them.", "On the vacancy as the potential had relaxed it, HSE06 found forces of 0.08 eV/Å (rms), for which the change from relaxing, under 0.02 eV, was only estimated. On the saddle as the potential had relaxed it, HSE06 found forces of 0.10 eV/Å (rms), and took 1 step, which moved atoms by up to 0.04 Å.", "In the supercell the potential has 1.39 eV for the saddle that limits its own easiest path, and on the same structures, with no atom moved, a second potential, PET-OMat, has 1.32 eV.", "The search follows a limited number of forms and hops, and can miss a lower path. Of 3 candidate hops, 1 was followed to a saddle.", "The remaining notes are on the crystal's structure and ground state.", "The crystal lies 33 meV per atom above another structure of this formula, one from the Materials Project in space group Pnma."]}, "run_times": {"this_property": ["HSE06 single point, 4 runs: from 10 s (14 atoms, 20 k-points) to 72 s (69 atoms, 1 k-point, charged cell) on 16 vCPUs (AMD EPYC), summing to 3.4 min.", "r²SCAN single point, 3 runs: from 7 s (14 atoms, 20 k-points) to 31 s (69 atoms, 1 k-point, charged cell) on 4 vCPUs (AMD EPYC), summing to 66 s.", "The learned potential PET-MAD, relaxations and nudged elastic bands for a vacancy's hops, then single points of the smaller cell in PET-OMat (69 atoms, at least 1 path, minima and saddles relaxed again with 279 atoms): 1.8 min on 16 vCPUs (AMD EPYC).", "The learned potential PET-MAD, finite-difference Hessian to precondition DFT's steps, 2 runs (69 atoms): 44 to 47 s each on 4 vCPUs (Intel Xeon).", "Together these used 94 vCPU-minutes."]}}